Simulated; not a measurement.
{"formula": "La6RuSe5", "space_group": "C2/m", "property": "band gap", "method": {"name": "HSE06, without phonons or spin–orbit coupling", "program": "dft", "known_error": "In our tests HSE06 left no gap in two magnets that are measured to have one of about 1 eV or more."}, "notes": ["The calculation keeps the crystal's symmetry, so it could miss a gap that needs orbitals or charges to order, or atoms to pair.", "An atomic sphere holds only a third to three quarters of a 4d or 5d ion's spin."], "caution": "Some of these results are doubtful; see the notes after them.", "structure": {"cell": {"a": 7.495, "b": 12.927, "c": 7.444, "beta": 109.55}, "sites": [["La", "4i", 0.233, 0, 0.7601], ["La", "8j", 0.235, 0.1566, 0.2366], ["Ru", "2a", 0, 0, 0], ["Se", "2d", 0, 0.5, 0.5], ["Se", "4g", 0, 0.3343, 0], ["Se", "4h", 0, 0.1749, 0.5]], "relaxed_in": "r²SCAN+rVV10", "starting_structure": "a calculated one from the Alexandria database"}, "values": {"band_gap_eV": 0.0, "sizes_of_the_largest_moments_within_atomic_spheres_μB": {"Ru": 0.21}}, "ground_state": {"method": "r²SCAN+rVV10", "program": "dft", "energy_above_hull_meV_per_atom": 10, "band_gap_eV": 0.0, "magnetic_order": "ferromagnetic", "kind_of_order_is_decided_in_this_method": false}, "notes_on_the_results": {"notes": ["Neither spin has a gap at the Fermi level in HSE06.", "HSE06's run for the gap ends with other moments than the ground state's: the net moment per formula unit goes from 1.32 to 1.88 μB.", "The remaining notes are on the crystal's structure and ground state.", "The magnetic order is undecided, since the lowest states are too close to rank with confidence. DFT often gives a metal weak moments that the real one lacks, so this one's may not be real."]}, "run_times": {"this_property": ["HSE06 single point with band energies (12 atoms, 60 k-points, bands at 13 k-points, spin-polarised): 2.1 min on 32 vCPUs (AMD EPYC).", "PBEsol+U single point (12 atoms, 8 k-points, spin-polarised): 12 s on 4 vCPUs (AMD EPYC).", "HSE06 single point (12 atoms, 60 k-points, spin-polarised): 2.8 min on 32 vCPUs (AMD EPYC).", "Together these used 2.6 vCPU-hours."]}}